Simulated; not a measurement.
{"material": "amorphous B₀.₆Zn₀.₄O₀.₇₉N₀.₃₄ on Si", "family": "amorphous insulators on silicon, germanium and other cubic channels", "design": {"channel": "Si", "host": "B", "guest": "Zn", "share": 0.4, "nitrogen": 0.3}, "what": "one periodic stack of amorphous B₀.₆Zn₀.₄O₀.₇₉N₀.₃₄ and Si(001), with two interfaces", "formula": "Zn30B45N29O70Si88", "method": "A stack is periodic, with two abrupt interfaces on Si(001), and has no native oxide, interlayer, hydrogen or fixed charge. The insulator has just enough extra anions to take the electrons of the faces' cut bonds. The insulator was melted and quenched between the faces by the learned potential PET-MAD, with every mass set to 25 u, under restraints that keep the channel whole, its back bonds free of anions, the anions apart and the film unpolarised. Then r²SCAN relaxed it for up to about eight steps at one k-point, with the channel's inner planes held, and lined up the two sides by the potentials at their atoms. The insulator's edges are medians over 6 cells of the glass alone, which PET-MAD quenched and r²SCAN relaxed. They are from PBE0 with 1/ε∞ of exact exchange, in one snapshot of PET-MAD's zero-point and 300 K vibrations. The channel's edges are HSE06's at r²SCAN's lattice, with the valence edge raised as spin–orbit coupling raises r²SCAN's. The code is our DFT code, but for the channel's lattice and spin–orbit shift and the glass's ε∞, which are VASP's.", "check_against_measurements": {"summary": "This method failed its check, against internal photoemission from one group on 12 channels and photoemission from seven groups on silicon. Between channels, a change in the insulator's conduction edge over the channel's valence edge was 0.68 eV off (root mean square), where 0.5 was allowed and predicting no change gives 0.70. A change of insulator was 0.69 eV off for electrons, against 0.64, and 0.87 for holes, against 0.92. Without silica, both were about twice as far off as predicting no change. Against internal photoemission, the conduction edges of insulators other than silica lay 0.5 eV too low on silicon, on average, and 0.5 eV too high on germanium. Barriers for holes were 0.7 eV too high on average, and Al₂O₃'s and HfO₂'s on silicon 0.9 to 2.3 eV too high. Nine of the alloy channels weren't compared, SiGe among them. The channel's gap, which the barrier for electrons subtracts, is unchecked, as are the density, the permittivity and the bonds.", "properties": {}}, "caveats": ["The potential feels no long-range field, and it sets where the ions near the interface end up, and so the interface's dipole. Melting eight pairs again in r²SCAN moved their mean barriers by up to 0.7 eV, and the standard errors leave that out.", "A stack has a gap if r²SCAN gives it over 0.3 eV at its one k-point. The others are averaged in, and the mean is unsound if they are the majority.", "By our own rule, a cell is partly crystallised if its cations' strongest Bragg peak is over half a perfect crystal's. Glassy ones have 0.15 to 0.4 of it, and some lie between.", "The hybrid's gaps of these glasses can miss those of real films by about 2 eV either way. Silica's is 9.9 eV against a measured 8.9 (Afanas'ev and Stesmans, 2000)."], "this_stack": {"electron_barrier_ev": 1.786, "hole_barrier_ev": 2.511, "r2scan_gap_at_one_k_point_ev": 0.051}, "mean_of_all_stacks": {"electron_barrier_ev": 1.732, "hole_barrier_ev": 2.563, "percent_with_a_gap": 60.0}, "partly_crystallised": false, "strongest_bragg_peak_of_the_cations": 0.107, "mean_atom_of_the_channel_faces": {"bonds_to_insulator_anions": 2.0, "bonds_to_insulator_cations": 0.0, "bonds_along_the_face": 0.0, "share_with_under_four_bonds": 0.0}, "largest_force_left_ev_angstrom": 0.179, "quench_ps": 14.4, "structure_from_learned_potential": {"lattice_angstrom": [[10.88, 0.0, 0.0], [0.0, 10.88, 0.0], [0.0, 0.0, 33.152]], "sites_fractional": [["Si", 0.9759, 0.9837, 0.4104], ["Si", 0.2724, 0.2714, 0.4133], ["Si", 0.0253, 0.5223, 0.4087], ["Si", 0.2394, 0.7231, 0.4124], ["Si", 0.5032, 0.0176, 0.4096], ["Si", 0.7211, 0.2173, 0.4141], ["Si", 0.4755, 0.4727, 0.4114], ["Si", 0.7698, 0.7698, 0.4126], ["Si", 0.1284, 0.3728, 0.3701], ["Si", 0.3742, 0.1335, 0.3676], ["Si", 0.13, 0.8757, 0.3732], ["Si", 0.3734, 0.6158, 0.3689], ["Si", 0.6241, 0.3694, 0.3716], ["Si", 0.8685, 0.1231, 0.3692], ["Si", 0.6194, 0.871, 0.3717], ["Si", 0.8762, 0.6289, 0.3699], ["Si", 0.9988, 0.2488, 0.3296], ["Si", 0.2492, 0.0013, 0.3296], ["Si", 0.0038, 0.7531, 0.3292], ["Si", 0.2472, 0.4974, 0.3274], ["Si", 0.5027, 0.2518, 0.3274], ["Si", 0.7447, 0.9958, 0.3287], ["Si", 0.4985, 0.7463, 0.3294], ["Si", 0.7494, 0.4988, 0.3304], ["Si", 0.125, 0.125, 0.2871], ["Si", 0.375, 0.375, 0.2871], ["Si", 0.125, 0.625, 0.2871], ["Si", 0.375, 0.875, 0.2871], ["Si", 0.625, 0.125, 0.2871], ["Si", 0.875, 0.375, 0.2871], ["Si", 0.625, 0.625, 0.2871], ["Si", 0.875, 0.875, 0.2871], ["Si", 0.0, 0.0, 0.2461], ["Si", 0.25, 0.25, 0.2461], ["Si", 0.0, 0.5, 0.2461], ["Si", 0.25, 0.75, 0.2461], ["Si", 0.5, 0.0, 0.2461], ["Si", 0.75, 0.25, 0.2461], ["Si", 0.5, 0.5, 0.2461], ["Si", 0.75, 0.75, 0.2461], ["Si", 0.125, 0.375, 0.2051], ["Si", 0.375, 0.125, 0.2051], ["Si", 0.125, 0.875, 0.2051], ["Si", 0.375, 0.625, 0.2051], ["Si", 0.625, 0.375, 0.2051], ["Si", 0.875, 0.125, 0.2051], ["Si", 0.625, 0.875, 0.2051], ["Si", 0.875, 0.625, 0.2051], ["Si", 0.0, 0.25, 0.1641], ["Si", 0.25, 0.0, 0.1641], ["Si", 0.0, 0.75, 0.1641], ["Si", 0.25, 0.5, 0.1641], ["Si", 0.5, 0.25, 0.1641], ["Si", 0.75, 0.0, 0.1641], ["Si", 0.5, 0.75, 0.1641], ["Si", 0.75, 0.5, 0.1641], ["Si", 0.125, 0.125, 0.1231], ["Si", 0.375, 0.375, 0.1231], ["Si", 0.125, 0.625, 0.1231], ["Si", 0.375, 0.875, 0.1231], ["Si", 0.625, 0.125, 0.1231], ["Si", 0.875, 0.375, 0.1231], ["Si", 0.625, 0.625, 0.1231], ["Si", 0.875, 0.875, 0.1231], ["Si", 0.003, 0.9983, 0.0813], ["Si", 0.251, 0.2488, 0.081], ["Si", 0.9993, 0.4995, 0.0809], ["Si", 0.2521, 0.7491, 0.0843], ["Si", 0.5005, 0.9981, 0.0835], ["Si", 0.7533, 0.2496, 0.0819], ["Si", 0.5023, 0.499, 0.0809], ["Si", 0.7527, 0.7461, 0.0805], ["Si", 0.1287, 0.3769, 0.04], ["Si", 0.3775, 0.1188, 0.0418], ["Si", 0.129, 0.8673, 0.0428], ["Si", 0.3738, 0.6276, 0.0428], ["Si", 0.6305, 0.3742, 0.0399], ["Si", 0.8817, 0.1269, 0.0402], ["Si", 0.6222, 0.8728, 0.0423], ["Si", 0.8784, 0.6243, 0.0374], ["Si", 0.9847, 0.2738, 0.9982], ["Si", 0.2684, 0.9744, 0.0016], ["Si", 0.0361, 0.722, 0.9988], ["Si", 0.2365, 0.5221, 0.0003], ["Si", 0.5294, 0.2192, 0.0033], ["Si", 0.7328, 0.0153, 0.0046], ["Si", 0.477, 0.7707, 0.0008], ["Si", 0.7713, 0.4773, 0.9966], ["B", 0.1982, 0.1986, 0.8469], ["O", 0.2968, 0.3014, 0.9197], ["N", 0.0103, 0.0572, 0.4559], ["Zn", 0.2677, 0.4801, 0.6612], ["O", 0.886, 0.5375, 0.5252], ["B", 0.5515, 0.7827, 0.7173], ["B", 0.8654, 0.0295, 0.703], ["B", 0.7567, 0.5332, 0.9138], ["B", 0.2973, 0.242, 0.7295], ["O", 0.3928, 0.8134, 0.5193], ["B", 0.3801, 0.7411, 0.8614], ["O", 0.3207, 0.6655, 0.8911], ["O", 0.0044, 0.1686, 0.8051], ["N", 0.8057, 0.9803, 0.7379], ["B", 0.8088, 0.2937, 0.7833], ["B", 0.1465, 0.7846, 0.7483], ["B", 0.7971, 0.5061, 0.5509], ["O", 0.8966, 0.3617, 0.7639], ["N", 0.767, 0.2413, 0.4621], ["O", 0.7167, 0.7871, 0.5505], ["O", 0.2099, 0.8901, 0.7507], ["O", 0.9847, 0.4741, 0.4536], ["O", 0.727, 0.418, 0.6753], ["O", 0.2033, 0.0324, 0.9638], ["B", 0.5595, 0.6791, 0.7875], ["Zn", 0.3603, 0.359, 0.4937], ["B", 0.4031, 0.691, 0.6708], ["O", 0.1188, 0.182, 0.5724], ["O", 0.6173, 0.1104, 0.4202], ["Zn", 0.5668, 0.3397, 0.8904], ["N", 0.8864, 0.7533, 0.5958], ["B", 0.3689, 0.6686, 0.5976], ["Zn", 0.6082, 0.5801, 0.8489], ["Zn", 0.546, 0.4666, 0.6849], ["B", 0.7373, 0.152, 0.4932], ["O", 0.9438, 0.1289, 0.7075], ["O", 0.9746, 0.8129, 0.964], ["N", 0.1182, 0.1202, 0.8657], ["B", 0.0139, 0.0959, 0.8384], ["N", 0.11, 0.7951, 0.6226], ["Zn", 0.0305, 0.3425, 0.8249], ["O", 0.6715, 0.8182, 0.7127], ["O", 0.3313, 0.3503, 0.629], ["O", 0.7918, 0.9369, 0.9668], ["O", 0.5445, 0.4137, 0.7431], ["O", 0.2193, 0.4764, 0.5193], ["O", 0.6369, 0.122, 0.9888], ["O", 0.0296, 0.2337, 0.952], ["Zn", 0.2405, 0.9036, 0.6396], ["B", 0.0709, 0.626, 0.6956], ["O", 0.6433, 0.151, 0.5182], ["B", 0.9369, 0.0145, 0.4892], ["N", 0.2044, 0.1865, 0.4496], ["B", 0.4541, 0.1196, 0.7446], ["B", 0.8719, 0.9571, 0.8805], ["B", 0.4501, 0.3067, 0.623], ["Zn", 0.293, 0.2197, 0.5766], ["Zn", 0.4237, 0.5841, 0.9365], ["N", 0.576, 0.1744, 0.8755], ["N", 0.3482, 0.4568, 0.971], ["Zn", 0.1111, 0.0875, 0.9222], ["B", 0.796, 0.3977, 0.8538], ["O", 0.4904, 0.6681, 0.5893], ["B", 0.7812, 0.7114, 0.5767], ["O", 0.3026, 0.7498, 0.456], ["B", 0.0731, 0.8356, 0.5052], ["N", 0.3766, 0.3731, 0.4355], ["O", 0.7636, 0.8946, 0.88], ["N", 0.3073, 0.7796, 0.8279], ["Zn", 0.8502, 0.6916, 0.4952], ["O", 0.7733, 0.2915, 0.6194], ["Zn", 0.5394, 0.7342, 0.5335], ["N", 0.4498, 0.1794, 0.6072], ["O", 0.5054, 0.7563, 0.8679], ["B", 0.2131, 0.6019, 0.8796], ["O", 0.1908, 0.8742, 0.5029], ["B", 0.0319, 0.2378, 0.5419], ["O", 0.2828, 0.6082, 0.5736], ["B", 0.7664, 0.8509, 0.7368], ["N", 0.5594, 0.3833, 0.6297], ["B", 0.9945, 0.7753, 0.6097], ["Zn", 0.5834, 0.1611, 0.8194], ["N", 0.5086, 0.2035, 0.771], ["O", 0.136, 0.4134, 0.784], ["N", 0.925, 0.4042, 0.8649], ["N", 0.7026, 0.4575, 0.8797], ["O", 0.8849, 0.6124, 0.8063], ["O", 0.8762, 0.8759, 0.4251], ["Zn", 0.0722, 0.547, 0.501], ["B", 0.0172, 0.1996, 0.5994], ["O", 0.556, 0.5626, 0.4398], ["O", 0.8326, 0.7675, 0.759], ["O", 0.8801, 0.377, 0.9837], ["O", 0.9787, 0.9227, 0.5146], ["Zn", 0.5914, 0.8271, 0.9146], ["B", 0.6882, 0.3604, 0.6407], ["N", 0.3187, 0.7206, 0.6356], ["N", 0.6779, 0.7014, 0.8082], ["O", 0.7422, 0.5862, 0.5787], ["B", 0.8933, 0.0467, 0.6308], ["O", 0.5285, 0.9879, 0.9207], ["N", 0.1311, 0.591, 0.6593], ["Zn", 0.9821, 0.3476, 0.9138], ["O", 0.8479, 0.0339, 0.5945], ["Zn", 0.688, 0.8662, 0.8288], ["Zn", 0.3748, 0.8554, 0.7796], ["B", 0.09, 0.1608, 0.4679], ["B", 0.1817, 0.6935, 0.6386], ["O", 0.3749, 0.8748, 0.9886], ["O", 0.1037, 0.7415, 0.7126], ["N", 0.037, 0.2338, 0.5012], ["B", 0.3675, 0.3391, 0.9531], ["O", 0.8208, 0.0496, 0.5013], ["N", 0.2582, 0.2795, 0.826], ["N", 0.3317, 0.3459, 0.7552], ["O", 0.7553, 0.3322, 0.8198], ["B", 0.3061, 0.514, 0.5466], ["O", 0.4275, 0.4504, 0.8891], ["B", 0.1879, 0.7238, 0.823], ["N", 0.4001, 0.5719, 0.6889], ["B", 0.7567, 0.0599, 0.7693], ["B", 0.6291, 0.618, 0.4686], ["O", 0.5295, 0.7157, 0.9573], ["N", 0.9936, 0.1384, 0.6366], ["Zn", 0.809, 0.9364, 0.5521], ["O", 0.4137, 0.4479, 0.5458], ["B", 0.5508, 0.0805, 0.899], ["O", 0.1313, 0.7143, 0.7835], ["B", 0.9017, 0.9015, 0.9503], ["Zn", 0.9081, 0.3309, 0.4743], ["Zn", 0.0234, 0.5607, 0.7739], ["O", 0.4797, 0.7857, 0.6826], ["N", 0.9431, 0.274, 0.5734], ["O", 0.2058, 0.4791, 0.8915], ["Zn", 0.5542, 0.4997, 0.5803], ["N", 0.7255, 0.7037, 0.4565], ["O", 0.7545, 0.386, 0.5553], ["Zn", 0.4212, 0.5607, 0.7472], ["Zn", 0.5247, 0.1612, 0.5555], ["B", 0.8209, 0.3136, 0.582], ["O", 0.1288, 0.6246, 0.4221], ["O", 0.4307, 0.9811, 0.4498], ["B", 0.2455, 0.3496, 0.7895], ["Zn", 0.3707, 0.0821, 0.6475], ["O", 0.029, 0.7208, 0.5002], ["O", 0.9215, 0.012, 0.8467], ["N", 0.5002, 0.7405, 0.7544], ["Zn", 0.0317, 0.2355, 0.749], ["O", 0.8416, 0.6182, 0.9073], ["O", 0.7738, 0.1851, 0.7662], ["O", 0.4249, 0.9999, 0.746], ["O", 0.9877, 0.5585, 0.717], ["Zn", 0.9571, 0.5981, 0.8634], ["O", 0.7086, 0.5075, 0.9523], ["O", 0.4687, 0.2655, 0.9604], ["O", 0.368, 0.1976, 0.5232], ["O", 0.848, 0.9864, 0.6649], ["B", 0.3022, 0.8098, 0.4929], ["B", 0.4719, 0.3246, 0.7579], ["B", 0.9902, 0.1996, 0.6746], ["O", 0.021, 0.3141, 0.6845], ["Zn", 0.8863, 0.4214, 0.7009], ["Zn", 0.334, 0.0927, 0.4778], ["O", 0.1923, 0.1764, 0.7296], ["O", 0.3976, 0.1848, 0.7083], ["O", 0.6851, 0.0162, 0.8], ["O", 0.4926, 0.5827, 0.8033], ["B", 0.7996, 0.689, 0.7903], ["N", 0.134, 0.6195, 0.9805], ["B", 0.3102, 0.4091, 0.8974], ["N", 0.1254, 0.6529, 0.8534], ["O", 0.9412, 0.9661, 0.9159], ["O", 0.6104, 0.5925, 0.5081], ["Zn", 0.261, 0.0046, 0.7105]]}, "structure_after_r2scan": {"lattice_angstrom": [[10.88, 0.0, 0.0], [0.0, 10.88, 0.0], [0.0, 0.0, 33.152]], "sites_fractional": [["Si", 0.9784, 0.9891, 0.4103], ["Si", 0.2702, 0.278, 0.4141], ["Si", 0.0213, 0.5227, 0.4065], ["Si", 0.2417, 0.7222, 0.411], ["Si", 0.4996, 0.0195, 0.4102], ["Si", 0.7177, 0.2189, 0.4181], ["Si", 0.4792, 0.4768, 0.41], ["Si", 0.7735, 0.7732, 0.4137], ["Si", 0.1269, 0.3733, 0.369], ["Si", 0.3709, 0.1361, 0.3681], ["Si", 0.1312, 0.8776, 0.3733], ["Si", 0.3751, 0.6177, 0.3674], ["Si", 0.627, 0.3682, 0.3719], ["Si", 0.8662, 0.1274, 0.3706], ["Si", 0.6196, 0.8724, 0.3726], ["Si", 0.8744, 0.6326, 0.3689], ["Si", 0.9973, 0.248, 0.3294], ["Si", 0.2503, 0.002, 0.3294], ["Si", 0.005, 0.7544, 0.3292], ["Si", 0.2476, 0.4981, 0.3273], ["Si", 0.503, 0.2514, 0.3283], ["Si", 0.7448, 0.9977, 0.3297], ["Si", 0.5007, 0.7486, 0.3291], ["Si", 0.7496, 0.4987, 0.3301], ["Si", 0.125, 0.125, 0.2871], ["Si", 0.375, 0.375, 0.2871], ["Si", 0.125, 0.625, 0.2871], ["Si", 0.375, 0.875, 0.2871], ["Si", 0.625, 0.125, 0.2871], ["Si", 0.875, 0.375, 0.2871], ["Si", 0.625, 0.625, 0.2871], ["Si", 0.875, 0.875, 0.2871], ["Si", 0.0, 0.0, 0.2461], ["Si", 0.25, 0.25, 0.2461], ["Si", 0.0, 0.5, 0.2461], ["Si", 0.25, 0.75, 0.2461], ["Si", 0.5, 0.0, 0.2461], ["Si", 0.75, 0.25, 0.2461], ["Si", 0.5, 0.5, 0.2461], ["Si", 0.75, 0.75, 0.2461], ["Si", 0.125, 0.375, 0.2051], ["Si", 0.375, 0.125, 0.2051], ["Si", 0.125, 0.875, 0.2051], ["Si", 0.375, 0.625, 0.2051], ["Si", 0.625, 0.375, 0.2051], ["Si", 0.875, 0.125, 0.2051], ["Si", 0.625, 0.875, 0.2051], ["Si", 0.875, 0.625, 0.2051], ["Si", 0.0, 0.25, 0.1641], ["Si", 0.25, 0.0, 0.1641], ["Si", 0.0, 0.75, 0.1641], ["Si", 0.25, 0.5, 0.1641], ["Si", 0.5, 0.25, 0.1641], ["Si", 0.75, 0.0, 0.1641], ["Si", 0.5, 0.75, 0.1641], ["Si", 0.75, 0.5, 0.1641], ["Si", 0.125, 0.125, 0.1231], ["Si", 0.375, 0.375, 0.1231], ["Si", 0.125, 0.625, 0.1231], ["Si", 0.375, 0.875, 0.1231], ["Si", 0.625, 0.125, 0.1231], ["Si", 0.875, 0.375, 0.1231], ["Si", 0.625, 0.625, 0.1231], ["Si", 0.875, 0.875, 0.1231], ["Si", 0.0011, 0.9994, 0.0815], ["Si", 0.2495, 0.2504, 0.0808], ["Si", 0.9988, 0.4998, 0.0806], ["Si", 0.251, 0.7505, 0.0838], ["Si", 0.4976, 0.9996, 0.0832], ["Si", 0.7514, 0.2511, 0.0817], ["Si", 0.5009, 0.5005, 0.0809], ["Si", 0.7509, 0.7476, 0.0804], ["Si", 0.1277, 0.3778, 0.0387], ["Si", 0.3733, 0.1199, 0.0411], ["Si", 0.1261, 0.8701, 0.0427], ["Si", 0.3735, 0.6287, 0.0421], ["Si", 0.6274, 0.3757, 0.0394], ["Si", 0.8785, 0.1268, 0.04], ["Si", 0.6186, 0.8734, 0.0419], ["Si", 0.8764, 0.6252, 0.0373], ["Si", 0.9814, 0.2726, 0.9981], ["Si", 0.2633, 0.9765, 0.001], ["Si", 0.0315, 0.7265, 0.9989], ["Si", 0.2341, 0.5271, 0.9992], ["Si", 0.5243, 0.2216, 0.0032], ["Si", 0.7271, 0.0179, 0.0048], ["Si", 0.4729, 0.7738, 0.9996], ["Si", 0.7699, 0.4785, 0.9966], ["B", 0.1771, 0.1939, 0.8451], ["O", 0.2986, 0.3131, 0.9163], ["N", 0.0075, 0.0649, 0.4555], ["Zn", 0.2403, 0.4741, 0.6587], ["O", 0.8525, 0.5091, 0.5194], ["B", 0.529, 0.779, 0.7155], ["B", 0.8422, 0.0293, 0.7021], ["B", 0.7498, 0.538, 0.9136], ["B", 0.2693, 0.2397, 0.7263], ["O", 0.3833, 0.822, 0.5187], ["B", 0.3633, 0.7678, 0.857], ["O", 0.315, 0.6817, 0.8863], ["O", 0.9821, 0.1725, 0.8054], ["N", 0.7817, 0.9808, 0.7369], ["B", 0.7908, 0.29, 0.784], ["B", 0.1227, 0.7853, 0.7444], ["B", 0.7697, 0.4979, 0.5489], ["O", 0.8719, 0.3528, 0.7603], ["N", 0.7507, 0.247, 0.4674], ["O", 0.6815, 0.8039, 0.5553], ["O", 0.1825, 0.8932, 0.7466], ["O", 0.9791, 0.4809, 0.4517], ["O", 0.7067, 0.4118, 0.6751], ["O", 0.1959, 0.0318, 0.9629], ["B", 0.5365, 0.6757, 0.7867], ["Zn", 0.365, 0.354, 0.4927], ["B", 0.3779, 0.685, 0.669], ["O", 0.1007, 0.1809, 0.5713], ["O", 0.6134, 0.1115, 0.4212], ["Zn", 0.5612, 0.3388, 0.8891], ["N", 0.8817, 0.7362, 0.58], ["B", 0.3513, 0.6669, 0.5964], ["Zn", 0.5997, 0.5533, 0.8426], ["Zn", 0.5212, 0.461, 0.6848], ["B", 0.7365, 0.1491, 0.4964], ["O", 0.9126, 0.1353, 0.7058], ["O", 0.9664, 0.8154, 0.9645], ["N", 0.098, 0.1149, 0.8646], ["B", 0.989, 0.0982, 0.8387], ["N", 0.0907, 0.7912, 0.6163], ["Zn", 0.027, 0.3458, 0.8267], ["O", 0.6465, 0.821, 0.7107], ["O", 0.31, 0.3466, 0.6254], ["O", 0.7819, 0.9387, 0.9665], ["O", 0.5191, 0.4108, 0.7431], ["O", 0.2327, 0.4733, 0.5133], ["O", 0.6335, 0.1262, 0.9884], ["O", 0.0225, 0.2288, 0.952], ["Zn", 0.2072, 0.9095, 0.635], ["B", 0.046, 0.6247, 0.6924], ["O", 0.6565, 0.1299, 0.5277], ["B", 0.9344, 0.0103, 0.4873], ["N", 0.1963, 0.2005, 0.4509], ["B", 0.4292, 0.1152, 0.7393], ["B", 0.8453, 0.9579, 0.8797], ["B", 0.4296, 0.3013, 0.622], ["Zn", 0.2749, 0.217, 0.5751], ["Zn", 0.4131, 0.5958, 0.9333], ["N", 0.5537, 0.1756, 0.8715], ["N", 0.3445, 0.4659, 0.9684], ["Zn", 0.102, 0.0803, 0.9209], ["B", 0.7907, 0.3984, 0.8549], ["O", 0.4742, 0.6667, 0.5901], ["B", 0.7596, 0.716, 0.5702], ["O", 0.3046, 0.7431, 0.4552], ["B", 0.0716, 0.8334, 0.5004], ["N", 0.38, 0.3777, 0.434], ["O", 0.7353, 0.8983, 0.8795], ["N", 0.2858, 0.7946, 0.8234], ["Zn", 0.8663, 0.6702, 0.4926], ["O", 0.7493, 0.2742, 0.6211], ["Zn", 0.5237, 0.7347, 0.5348], ["N", 0.4316, 0.1743, 0.6062], ["O", 0.482, 0.8075, 0.8635], ["B", 0.2088, 0.6133, 0.8755], ["O", 0.1871, 0.8803, 0.4959], ["B", 0.0128, 0.2406, 0.542], ["O", 0.2732, 0.6052, 0.5697], ["B", 0.741, 0.8514, 0.7355], ["N", 0.5384, 0.3753, 0.631], ["B", 0.9804, 0.7677, 0.5987], ["Zn", 0.5587, 0.1521, 0.8154], ["N", 0.4805, 0.196, 0.7669], ["O", 0.1139, 0.4179, 0.7809], ["N", 0.9189, 0.4049, 0.8661], ["N", 0.697, 0.4573, 0.8806], ["O", 0.8674, 0.6162, 0.8055], ["O", 0.8799, 0.8794, 0.4239], ["Zn", 0.1162, 0.5583, 0.4845], ["B", 0.999, 0.1907, 0.5987], ["O", 0.5687, 0.5723, 0.4331], ["O", 0.805, 0.7671, 0.7578], ["O", 0.8788, 0.3782, 0.9827], ["O", 0.974, 0.9114, 0.5089], ["Zn", 0.5788, 0.8449, 0.9144], ["B", 0.6669, 0.3491, 0.6419], ["N", 0.2959, 0.7157, 0.6334], ["N", 0.6556, 0.692, 0.8075], ["O", 0.7166, 0.5905, 0.5719], ["B", 0.8856, 0.0326, 0.6302], ["O", 0.5116, 0.0046, 0.9237], ["N", 0.106, 0.5907, 0.6561], ["Zn", 0.9668, 0.3457, 0.9158], ["O", 0.8532, 0.0103, 0.5928], ["Zn", 0.6375, 0.8583, 0.831], ["Zn", 0.3549, 0.8602, 0.7747], ["B", 0.0783, 0.1745, 0.4686], ["B", 0.1593, 0.6908, 0.6352], ["O", 0.368, 0.8748, 0.9883], ["O", 0.0796, 0.7412, 0.7089], ["N", 0.0217, 0.2453, 0.5013], ["B", 0.3642, 0.3472, 0.9511], ["O", 0.818, 0.0449, 0.4987], ["N", 0.2271, 0.2813, 0.8238], ["N", 0.3054, 0.3401, 0.7524], ["O", 0.7467, 0.3399, 0.8203], ["B", 0.3082, 0.511, 0.5444], ["O", 0.428, 0.4615, 0.8861], ["B", 0.1709, 0.7306, 0.8192], ["N", 0.3732, 0.5657, 0.6872], ["B", 0.7299, 0.052, 0.7697], ["B", 0.6266, 0.6271, 0.4662], ["O", 0.5214, 0.7238, 0.9546], ["N", 0.9813, 0.1287, 0.6363], ["Zn", 0.7533, 0.9641, 0.5508], ["O", 0.4135, 0.4425, 0.5472], ["B", 0.5306, 0.0894, 0.8985], ["O", 0.1131, 0.715, 0.7798], ["B", 0.8896, 0.8991, 0.9494], ["Zn", 0.8846, 0.358, 0.4829], ["Zn", 0.0015, 0.5629, 0.7716], ["O", 0.4559, 0.778, 0.6811], ["N", 0.9204, 0.2662, 0.574], ["O", 0.207, 0.4909, 0.8875], ["Zn", 0.5423, 0.5, 0.585], ["N", 0.7326, 0.7066, 0.4578], ["O", 0.7272, 0.3819, 0.5605], ["Zn", 0.3967, 0.5612, 0.7458], ["Zn", 0.5118, 0.1629, 0.5545], ["B", 0.7985, 0.3047, 0.5844], ["O", 0.1338, 0.6181, 0.4215], ["O", 0.4221, 0.9832, 0.4494], ["B", 0.2201, 0.3502, 0.7865], ["Zn", 0.3485, 0.0818, 0.6466], ["O", 0.0397, 0.7127, 0.4972], ["O", 0.8901, 0.0218, 0.8468], ["N", 0.4793, 0.7356, 0.7528], ["Zn", 0.0064, 0.227, 0.7492], ["O", 0.8311, 0.6253, 0.9058], ["O", 0.744, 0.1783, 0.7727], ["O", 0.4024, 0.9947, 0.7379], ["O", 0.9646, 0.5578, 0.7148], ["Zn", 0.9476, 0.6027, 0.8624], ["O", 0.7068, 0.5119, 0.9529], ["O", 0.4604, 0.2695, 0.9607], ["O", 0.3617, 0.1937, 0.5222], ["O", 0.8346, 0.9777, 0.6646], ["B", 0.2993, 0.8135, 0.4904], ["B", 0.4458, 0.3194, 0.7554], ["B", 0.9682, 0.1987, 0.6725], ["O", 0.9993, 0.3145, 0.6796], ["Zn", 0.8664, 0.4159, 0.7002], ["Zn", 0.3153, 0.0885, 0.477], ["O", 0.1644, 0.1735, 0.7264], ["O", 0.3686, 0.1832, 0.704], ["O", 0.6497, 0.999, 0.7965], ["O", 0.4669, 0.5825, 0.8037], ["B", 0.7776, 0.6893, 0.7897], ["N", 0.1305, 0.625, 0.9803], ["B", 0.3099, 0.421, 0.8941], ["N", 0.1147, 0.6591, 0.8506], ["O", 0.9232, 0.9562, 0.9132], ["O", 0.5845, 0.6023, 0.5031], ["Zn", 0.2338, 0.0033, 0.7063]]}, "definitions": "The barrier for holes is the channel's valence edge less the insulator's, and that for electrons is the insulator's conduction edge less the channel's. By our own rule, the glass's valence edge passes over one filled level for every 20 anions, which in oxides usually puts it 0.2 to 0.7 eV under the highest, and with nitrogen can put it further. Its conduction edge passes over up to as many empty levels that are spread over fewer than ten atoms.", "run_times": ["r²SCAN and HSE06 on the channel's crystal in our DFT code (8 atoms): 26 s on 16 vCPUs (Intel Xeon).", "melt, quench and vibrations of the glass with PET-MAD, 6 runs (145 atoms): 1,490 to 4,319 s each on 4 vCPUs (AMD EPYC, Intel Xeon).", "r²SCAN relaxation of the glass in our DFT code, 6 runs (145 atoms): 373 to 1,605 s each on 16 vCPUs (AMD EPYC, Intel Xeon).", "levels of the glass in our DFT code, once with HSE06 and twice with dielectric-dependent PBE0, 6 runs (145 atoms): 395 to 650 s each on 16 vCPUs (AMD EPYC, Intel Xeon).", "melt and quench of the insulator on the channel with PET-MAD, 10 runs (262 atoms): 1,441 to 2,461 s each on 16 vCPUs (AMD EPYC).", "r²SCAN relaxation of the stack in our DFT code, 10 runs (262 atoms): 162 to 548 s each on 16 vCPUs (AMD EPYC, Intel Xeon)."]}